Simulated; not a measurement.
{"formula": "YMoO4", "space_group": "C2/c", "property": "magnetic ground state among collinear orders", "method": {"name": "r²SCAN+U (U = 2.7 eV on Mo)", "program": "dft", "known_error": "On oxides and halides with a U in our tests, it told rightly whether a magnet has a net moment or is an antiferromagnet in 158 of 184, missed measured ordered moments by 0.3 μB on average, and gave an order to 10 of 11 that really have none."}, "notes": ["The moments are spins alone, and a site's is that within a sphere whose radius is about 0.4 of its atom's shortest bond. That holds only a third to three quarters of a 4d or 5d ion's spin.", "The gap in r²SCAN+U may be too narrow, but a U on Mo or W can also open a gap in a crystal that is really a metal.", "A U can give moments to a compound with one d electron that really has none, as it does the metal SrVO₃, and VO₂, whose ions really pair."], "caution": "Some of these results are doubtful; see the notes after them.", "values": {"magnetic_order": "antiferromagnetic", "kind_of_order_is_decided_in_this_method": true, "net_moment_μB_per_formula_unit": 0.0, "site_moments_μB": {"Mo": [0.49, -0.49]}, "list_of_orders": [{"order": "the ground state's order (spins opposed in half of the Mo–Mo pairs at 3.36 Å, none at 4.22 Å and half at 6.51 Å)", "energy_meV_per_magnetic_atom": -2.1}, {"order": "spins opposed in half of the Mo–Mo pairs at 3.36 Å, all at 4.22 Å and half at 6.51 Å", "energy_meV_per_magnetic_atom": -2.0}, {"order": "spins opposed in half of the Mo–Mo pairs at 3.36 Å, half at 4.22 Å and all at 6.51 Å", "energy_meV_per_magnetic_atom": -1.6}, {"order": "spins opposed in half of the Mo–Mo pairs at 3.36 Å, half at 4.22 Å and none at 6.51 Å", "energy_meV_per_magnetic_atom": -1.6}, {"order": "spins opposed in all of the Mo–Mo pairs at 3.36 Å, half at 4.22 Å and half at 6.51 Å", "energy_meV_per_magnetic_atom": -1.4}, {"order": "parallel spins", "energy_meV_per_magnetic_atom": 0}]}, "structure": {"cell": {"a": 6.959, "b": 10.999, "c": 5.062, "beta": 131}, "sites": [["Y", "4e", 0, 0.1317, 0.25], ["Mo", "4e", 0, 0.6005, 0.25], ["O", "8f", 0.1472, 0.2936, 0.6431], ["O", "8f", 0.2421, 0.4663, 0.2065]], "relaxed_in": "r²SCAN+U (U = 2.7 eV on Mo)", "starting_structure": "a calculated one from the Alexandria database"}, "ground_state": {"method": "r²SCAN+U", "program": "dft", "energy_above_hull_meV_per_atom": 0}, "notes_on_the_results": {"notes": ["By their coarse meshes of k-points, the list's energies can be several meV off.", "Spins are opposed in half of the Mo–Mo pairs at 3.36 Å and in none at 4.22 Å. The spins form (1 1 −1) layers 1.4 to 3.2 Å apart, two up and two down.", "This is the lowest state found from 11 collinear starts. The list's distances and energies, per Mo, are from rougher runs with fewer k-points, on the structure relaxed from parallel spins. With the full k-points, and relaxed only where that promised a gain, this state lies 2.1 meV per Mo below parallel spins. The list leaves out further states, from −1.1 up.", "The electrons with a U may settle in several states, and this is the lowest that a search found in this cell.", "A U works against bonds between atoms of Mo or W, and favours moments in their place: in our tests with r²SCAN, it removed the pairs of MoO₂'s measured structure, and took the real La₂Mo₂O₇ from 9 to 67 meV per atom above the hull. Here such atoms have moments and lie near enough to bond, so those moments, the structure and any gap may be false, and the crystal may seem more stable than it is."]}}